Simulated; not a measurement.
{"formula": "Cd2Ta2O7", "space_group": "Fd-3m", "property": "refractive index and optical absorption", "method": {"name": "r²SCAN by independent particles, moved to HSE06's gap, without excitons, local fields, phonons or spin–orbit coupling", "program": "dft", "known_error": "In our tests on 54 crystals with direct gaps over 1.2 eV, it missed the refractive index measured below the gap by 3% on average, while Abbe numbers were about a quarter too high, and absorption near the edge was often only half the measured."}, "notes": ["The onsets share the error of HSE06's gap. In our tests on 25 oxides of early transition metals to which it gave 2 to 4 eV, HSE06 missed the measured gap, mostly an edge of absorption, by 0.4 eV on average, and was usually too wide.", "The remaining notes are on the crystal's structure and ground state.", "The gap in r²SCAN is typically 20 to 30% too narrow, by our tests."], "structure": {"origin_choice": 2, "cell": {"a": 10.391}, "sites": [["Cd", "16c", 0, 0, 0], ["Ta", "16d", 0.5, 0.5, 0.5], ["O", "8a", 0.125, 0.125, 0.125], ["O", "48f", 0.4321, 0.125, 0.125]], "relaxed_in": "r²SCAN", "starting_structure": "a measured one from the Crystallography Open Database"}, "values": {"refractive_index_at_long_wavelengths": 2.16, "electronic_permittivity": 4.67, "refractive_index_at_589_nm": 2.23, "abbe_number": 25, "onset_of_direct_absorption_at_1_per_μm_eV": 4.16, "onset_above_band_gap_eV": 0.52, "onset_of_direct_absorption_at_10_per_μm_eV": 4.9, "direct_absorption_at_589_nm_per_μm": 0, "efficiency_of_an_ideal_solar_cell_0.5_μm_thick_by_direct_absorption_percent": 0.0}, "ground_state": {"method": "r²SCAN", "program": "dft", "energy_above_hull_meV_per_atom": 0, "magnetic_order": "none"}, "notes_on_the_results": {"notes": ["Every transition is moved up by 1.01 eV, which makes the least direct gap 4.09 eV, as in HSE06. The band gap in HSE06 is 3.64 eV, and without phonons nothing is absorbed between the two.", "The transition across r²SCAN's least direct gap, at Γ, is forbidden or nearly so: its Kane energy 2|p|²/m is under 0.01 eV. The first transition at that point whose mean Kane energy is 1 eV or more lies 0.06 eV higher.", "Up to 11 eV, the mean ε₂, smoothed, has peaks of 8.6 at 6.0 eV and 3.7 at 9.6 eV."]}, "run_times": {"this_property": ["HSE06 single point with band energies (22 atoms, 3×3×3 k-mesh, bands at 3 k-points): 27 s on 16 vCPUs (AMD EPYC).", "r²SCAN single point with independent-particle optics, 2 runs (22 atoms, 4×4×4 k-mesh): 28 s (1 k-point for the optics, 54 empty bands) and 2.0 min (83 empty bands) on 4 vCPUs (Intel Xeon).", "Together these used 17 vCPU-minutes."]}}